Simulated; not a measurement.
{"material": "amorphous Ge₆Te₇₇S₁₇", "nominal_atomic_percent": {"Ge": 6.0, "S": 17.0, "Te": 77.0}, "how_its_cells_were_made": "A learned potential (a NEP) cooled 6 melts of about 100 atoms (starting temperature 1200 K) at 0.7 K/ps, under 0.3 GPa, and another, PET-MAD, annealed them. VASP, in r²SCAN+rVV10 without spin, then relaxed each glass's atoms and volume at 0 K. The melts were cooled under a load, which was chosen to bring six trial glasses near their measured densities. So fast a quench leaves more disorder than a real glass has, and the composition may really crystallise or unmix.", "caution": "Some of these results are doubtful; see the notes after them.", "cell": "Number 5 of 6. One cell's values scatter about the glass's.", "atoms_in_the_cell": {"Ge": 6, "S": 17, "Te": 77}, "structure": {"method": "A learned potential's quench, last relaxed in r²SCAN+rVV10 by our DFT code.", "cubic_cell_side_angstrom": 15.136, "positions_angstrom": {"Ge": [[10.99, 8.22, 9.75], [4.1, 7.28, 6.71], [8.18, 11.3, 6.47], [4.47, 7.35, 3.09], [8.05, 10.15, 9.2], [5.23, 10.16, 4.63]], "S": [[6.3, 9.45, 10.24], [6.33, 8.41, 3.75], [4.96, 5.94, 1.43], [8.07, 12.29, 8.47], [3.76, 6.08, 4.82], [12.61, 7.61, 0.11], [6.58, 11.89, 5.04], [2.18, 6.93, 7.73], [12.83, 14.62, 10.75], [6.31, 8.59, 14.29], [7.75, 1.36, 9.04], [8.69, 13.91, 2.47], [4.29, 9.53, 6.58], [10.1, 11.85, 5.45], [8.18, 9.18, 7.16], [9.81, 9.9, 10.64], [3.86, 11.01, 3.17]], "Te": [[6.12, 0.55, 5.34], [5.77, 13.32, 14.42], [11.11, 5.7, 0.28], [9.77, 14.2, 5.0], [3.11, 6.67, 13.22], [9.06, 2.16, 11.12], [10.59, 2.07, 13.86], [8.17, 11.55, 1.45], [0.41, 10.29, 13.66], [4.27, 2.34, 2.9], [0.46, 5.74, 4.91], [0.77, 12.59, 5.94], [4.66, 0.03, 11.11], [2.45, 0.63, 7.89], [11.98, 9.29, 13.59], [9.37, 4.75, 4.79], [13.07, 13.76, 3.67], [8.51, 9.04, 15.03], [5.88, 3.85, 6.5], [10.88, 0.33, 7.46], [13.03, 7.94, 11.39], [6.54, 0.09, 2.57], [14.11, 5.77, 8.75], [1.94, 14.56, 13.93], [5.19, 1.6, 8.57], [8.31, 14.62, 11.57], [11.53, 12.48, 11.15], [12.41, 11.49, 7.98], [0.09, 12.53, 2.45], [14.22, 10.02, 1.93], [3.08, 10.05, 13.0], [3.35, 12.85, 0.47], [5.83, 3.29, 12.13], [11.56, 13.03, 13.82], [3.13, 2.76, 0.33], [9.07, 14.44, 14.17], [10.37, 8.82, 3.64], [2.0, 0.97, 10.72], [0.33, 12.8, 12.43], [8.48, 3.06, 7.03], [1.07, 12.87, 8.8], [2.65, 6.75, 10.22], [4.5, 12.56, 10.21], [6.17, 11.37, 12.11], [8.54, 3.35, 0.58], [0.46, 3.19, 0.87], [0.99, 9.87, 5.72], [6.46, 1.91, 14.48], [2.64, 9.59, 10.34], [6.14, 6.25, 7.93], [10.52, 2.4, 3.51], [14.7, 0.46, 0.36], [6.49, 6.34, 13.12], [2.48, 8.81, 2.33], [3.1, 3.9, 12.23], [10.85, 10.8, 1.72], [12.23, 2.14, 5.7], [0.8, 6.38, 1.72], [12.94, 5.25, 4.59], [9.41, 6.15, 9.65], [13.58, 14.55, 8.5], [2.24, 0.08, 3.26], [11.93, 8.77, 7.37], [12.07, 4.32, 12.79], [9.12, 6.15, 12.41], [13.73, 9.26, 4.6], [14.66, 10.63, 9.45], [11.85, 5.45, 7.22], [9.08, 6.99, 2.03], [6.38, 4.4, 2.64], [0.51, 6.86, 14.09], [14.3, 3.05, 9.45], [14.51, 3.12, 12.18], [1.3, 3.29, 6.15], [3.73, 14.2, 5.43], [0.07, 1.26, 4.72], [12.06, 0.24, 1.64]]}}, "density": {"method": "The volume that VASP's r²SCAN+rVV10 gave after the learned potential's quench.", "known_error": "It was about 4% under the measured density in 32 chalcogenide glasses and films.", "g_per_cm3": 5.18}, "thermal_conductivity": {"method": "Calculated by the harmonic theory of Allen and Feldman, in r²SCAN+rVV10 without spin, by our plane-wave PAW DFT code. That relaxed the cell's atoms again at its volume, to 0.003 eV/Å, and found its force constants by perturbation theory, at 300 eV and Γ. They were interpolated to 4×4×4 wavevectors. The long-ranged forces of the Born charges are left out in this cell, where the filled and empty levels at that k-point, which may be a defect's, lie within 0.5 eV, and the levels there are smeared by 0.05 eV. A mode's diffusivity sums its couplings to the others by the heat flux, and we gave that sum's delta function a Gaussian's standard deviation of 0.29 meV, which is four spacings of the lower half of the modes. The modes have Bose–Einstein statistics, and the structure is frozen at every temperature. Anharmonicity, the long free paths of sound waves, any electrons' heat and a film's interfaces are left out.", "known_error": "It usually reads low, and it failed its check on changes. For about 35 chalcogenide glasses and films at room temperature, it gave a median of about 0.75 of the measured value, and 0.6 to 1.15 for eight in ten. Most bulk selenides read about 0.7, as did Ge₂Sb₂Te₅, the best-measured film, while one laboratory's films and two Te-rich glasses mostly read high. It followed the changes among bulk Ge–Ga–Se glasses, but among like tellurides it did worse than assuming none. Other temperatures are unchecked, and many such glasses soften or crystallise below 600 K.", "cautions": ["Some of these results are doubtful; see the notes after them."], "at_300_k_w_per_m_k": 0.135, "along_x_y_and_z_at_300_k_w_per_m_k": [0.138, 0.135, 0.132], "by_temperature_w_per_m_k": {"100 K": 0.127, "150 K": 0.132, "200 K": 0.133, "250 K": 0.134, "300 K": 0.135, "400 K": 0.135, "500 K": 0.136, "600 K": 0.136}, "notes_on_the_results": {"cautions": ["In this cell, some interpolated modes away from Γ are imaginary, and are left out."]}}, "notes_on_the_results": {"caution": ["Some or all of this glass's cells have partly unmixed, into domains about as wide as a cell. So the values can depend on the cell's size, and needn't be a uniform glass's. "]}, "run_times": ["r²SCAN+rVV10 relaxation, perturbation theory and Allen–Feldman sums in our DFT code (100 atoms): 2,784 s on 16 vCPUs (AMD EPYC)."]}